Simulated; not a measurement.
{"formula": "CaMnO3", "space_group": "Imma", "property": "relaxed structure and formation energy", "method": {"name": "r²SCAN+U (U = 1.7 eV on Mn)", "program": "dft", "known_error": "On oxides and halides with a U in our tests, it missed measured formation enthalpies by 0.03 eV per atom and volumes by 1% on average. Its competing phases and elements may have used any of our builds. Put on one zero, their energies agreed within 0.13 meV per atom in nine of ten, but about one magnetic run in fifty ended in another state."}, "notes": ["A learned potential took the relaxation's first steps, and DFT finished it. No distortion of lower symmetry was looked for, except any that an order of spins or orbitals brings, so the crystal may be unstable against one.", "The hull is built from a list of measured and predicted phases of these elements, in the same method. Most of those were relaxed by a learned potential and then loosely by DFT, which in a few left the potential's cell as it was.", "The energies of the metals with a U, and of O₂, F₂ and Cl₂, each have a shift that is fitted to measured formation enthalpies.", "A label such as O1 counts that element's sites, in the structure's order.", "The formation energy is relative to fcc Ca, Mn's fitted energy and O₂'s fitted energy.", "In our tests on oxides, the gap in r²SCAN with a U missed measured ones by 0.5 eV on average, and was about as often too wide as too narrow.", "r²SCAN+U can choose the wrong magnetic order, or give one to a crystal that really has none."], "structure": {"cell": {"a": 5.251, "b": 7.394, "c": 5.31}, "sites": [["Ca", "4e", 0, 0.25, 0.4921], ["Mn", "4a", 0, 0, 0], ["O", "4e", 0, 0.25, 0.9245], ["O", "8g", 0.25, 0.0414, 0.25]], "relaxed_in": "r²SCAN+U (U = 1.7 eV on Mn)", "before_relaxation": {"source": "a calculated one from the Open Quantum Materials Database", "space_group": "C2/c", "cell": {"a": 9.149, "b": 5.29, "c": 9.166, "beta": 108.4}, "sites": [["Ca", "8f", 0.1299, 0.244, 0.6301], ["Mn", "4c", 0.25, 0.25, 0], ["Mn", "4e", 0, 0.2536, 0.25], ["O", "8f", 0.0821, 0.2512, 0.0823], ["O", "8f", 0.1484, 0.4954, 0.8485], ["O", "8f", 0.1498, 0.0051, 0.3533]]}}, "values": {"formation_energy_eV_per_atom": -2.533, "energy_above_hull_meV_per_atom": 22, "band_gap_eV": 1.29, "gap_is_direct": false, "least_direct_gap_eV": 1.33, "density_g_per_cm3": 4.61, "volume_Å3_per_atom": 10.31, "magnetic_order": "antiferromagnetic", "kind_of_order_is_decided_in_this_method": true, "net_moment_μB_per_formula_unit": 0.0, "dimensions_of_bonding": 3, "is_polar": false, "nearest_neighbours_Å": {"Mn–O": 1.89, "Ca–O": 2.3}, "neighbours": {"Ca": "11 O at 2.30 to 2.87 Å [1 more O at 3.01 Å]", "Mn": "6 O at 1.89 Å [MnO₆ octahedron]", "O1": "2 Mn at 1.89 Å (156° apart) and 3 Ca (1 at 2.30 and 2 at 2.66 Å)", "O2": "2 Mn at 1.89 Å (161° apart) and 4 Ca (2 at 2.40 and 2 at 2.87 Å)"}, "shortest_distances_of_other_pairs_Å": {"Ca–Mn": 3.2, "Ca–Ca": 3.67, "Mn–Mn": 3.7}, "lowest_mixture_of_other_formulas": [{"formula": "Ca2Mn3O8", "space_group": "C2/m", "share_of_atoms": 0.65, "formation_energy_eV_per_atom": -2.432, "structure_is_from": "the Materials Project"}, {"formula": "Ca2MnO4", "space_group": "I4_1/acd", "share_of_atoms": 0.35, "formation_energy_eV_per_atom": -2.784, "structure_is_from": "the Materials Project"}], "energy_above_that_mixture_meV_per_atom": 22}, "measured": ["Measured on CaMnO3 (Pnma): band gap 1.55 eV (onset of optical conductivity).", "Measured on CaMnO3 (Pnma): formation enthalpy -1238 kJ/mol (powder).", "Measured on CaMnO3 (Pnma): optical gap 1.55 eV (at room temperature, from the onset of optical conductivity)."], "notes_on_the_results": {"notes": ["The crystal's relaxation began in space group C2/c with 20 atoms in the primitive cell, and ended within 0.03 Å of the higher symmetry of space group Imma.", "Through its 11 O, Ca shares faces with 4 Ca and 6 Mn, edges with 2 Ca and 2 Mn, and corners with 10 Ca. Through its 6 O, Mn shares faces with 6 Ca, edges with 2 Ca, and corners with 6 Mn (Mn–O–Mn 156 to 161°).", "Another structure of this formula, one from the Materials Project in space group Pnma, lies 9 meV per atom below the crystal. That structure has a formation energy of −2.542 eV per atom and 10.4 Å³ per atom, and is listed with 20 atoms in its primitive cell. On its own mesh of k-points, that structure's gap is 1.5 eV in r²SCAN+U (a full calculation may find another magnetic order, and a gap that differs by about 1 eV). The Materials Project or the COD lists a sample in that space group.", "Occupations of the d shells' natural orbitals, out of 1 for each spin, with U = 1.7 eV on Mn: Mn, majority 0.99 × 3, 0.46 × 2 and minority 0.32 × 2, 0.16 × 2, 0.15.", "The band gap is indirect, from the zone-boundary point k = (0, 1, 0) to Γ. The least direct gap lies at Γ. Here k is in the reciprocal axes of the conventional cell."]}, "run_times": {"relaxation_and_ground_state": ["The learned potential PET-OMat, first guess at the structure, which DFT may not use (20 atoms): 8 s on 4 vCPUs (AMD EPYC).", "r²SCAN+U single point, 2 runs (20 atoms): 22 s (98 k-points, light settings) and 51 s (64 k-points, spin-polarised) on 4 vCPUs (Intel Xeon).", "r²SCAN+U single point, 16 runs (spin-polarised): from 6 s (10 atoms, 7×7×7 k-mesh) to 36 s (40 atoms, 54 k-points, light settings) on 16 vCPUs, summing to 5.1 min.", "r²SCAN+U relaxation, 4 runs (20 atoms, spin-polarised): from 13 s (98 k-points, 6 steps) to 43 s (64 k-points, 7 steps) on 16 vCPUs, summing to 96 s.", "r²SCAN+U single point with band energies, 2 runs (10 atoms, 7×7×7 k-mesh, spin-polarised): 11 s (bands at 17 k-points) and 25 s (bands at 151 k-points) on 16 vCPUs (Intel Xeon).", "Together these used 2.0 vCPU-hours."]}}